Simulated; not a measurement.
{"formula": "LiErS2", "space_group": "R-3m", "property": "Seebeck coefficient against doping and temperature", "of": {"carriers": "electrons"}, "method": {"name": "Boltzmann equation at a constant relaxation time, on HSE06's bands without spin–orbit coupling, as our own script fitted them to its levels and r²SCAN's", "program": "Our DFT code and BoltzTraP2 26.3.1", "known_error": "In our only tests with gaps over 1 eV in r²SCAN, on three oxides and TiCoSb, whose gaps reach 2.2 eV, it fell short of all 14 measured coefficients, typically by a third. Those tests were with spin–orbit coupling."}, "notes": ["BoltzTraP2 interpolated the bands from 310 k-points that symmetry leaves distinct, and misses further points near the edges by about 1 meV.", "Each mass is that of one parabolic band with as many electrons and the same conductivity or Seebeck coefficient.", "The values without an axis are for grains of all orientations side by side.", "While one sign of carrier conducts, the coefficient depends on how the relaxation time changes with energy, and not on its length. The second set of values has scattering in proportion to the density of states, which in doped crystals missed measurements by more, nearly always falling short, and sometimes had the wrong sign.", "The highest power factor is sought among the dopings of 10¹⁷ to 10²¹ per cm³ that give the coefficient the carriers' own sign, and leave the Fermi level within 0.5 eV of the gap.", "Doping only moves the Fermi level in the static crystal's bands, which is crude at 10²¹ per cm³. Phonon drag and polarons are left out, and whether the crystal can be so doped or so heated isn't calculated.", "The remaining notes are on the crystal's structure and ground state.", "Er is calculated as trivalent, with its 4f electrons held in the core, so their moment and levels are left out. Its PAW file is pslibrary's, regenerated with an added f projector that was set by agreement with VASP.", "The gap in r²SCAN is usually too narrow, but the 4f levels that are left out, above all Pr's and Tb's, can really lie inside a wide gap, and make the real one narrower still."], "caution": "Some of these results are doubtful; see the notes after them.", "structure": {"cell": {"a": 3.865, "c": 18.463}, "sites": [["Li", "3a", 0, 0, 0], ["Er", "3b", 0, 0, 0.5], ["S", "6c", 0, 0, 0.2493]], "relaxed_in": "r²SCAN", "starting_structure": "a calculated one from the Materials Project"}, "values": {"net_doping_per_cm3": [1e+18, 1e+19, 1e+20, 1e+21], "seebeck_coefficient_microvolt_per_K": {"300 K": [-509, -313, -135, -35], "600 K": [-599, -402, -211, -69], "900 K": [-653, -455, -261, -100]}, "seebeck_coefficient_with_scattering_by_density_of_states_microvolt_per_K": {"300 K": [-459, -266, -99, -18], "600 K": [-550, -353, -167, -39], "900 K": [-602, -404, -212, -60]}, "seebeck_coefficient_by_axis_microvolt_per_K": {"a": {"300 K": [-510, -314, -136, -36], "600 K": [-600, -403, -213, -71], "900 K": [-655, -457, -264, -103]}, "c": {"300 K": [-508, -312, -133, -32], "600 K": [-596, -399, -208, -63], "900 K": [-647, -449, -255, -89]}}, "conductivity_over_relaxation_time_1e18_per_ohm_m_s": {"300 K": [0.063, 0.63, 6.2, 55], "600 K": [0.061, 0.61, 6.0, 55], "900 K": [0.059, 0.59, 5.8, 54]}, "conductivity_over_relaxation_time_by_axis_1e18_per_ohm_m_s": {"a": {"300 K": [0.068, 0.68, 6.7, 61], "600 K": [0.066, 0.66, 6.6, 61], "900 K": [0.065, 0.65, 6.4, 60]}, "c": {"300 K": [0.053, 0.53, 5.2, 43], "600 K": [0.051, 0.51, 5.0, 42], "900 K": [0.048, 0.48, 4.7, 41]}}, "fermi_level_above_the_conduction_band_bottom_eV": {"300 K": [-0.09, -0.03, 0.06, 0.3], "600 K": [-0.23, -0.11, 0.03, 0.29], "900 K": [-0.4, -0.22, -0.02, 0.28]}, "conductivity_mass_in_electron_masses": {"300 K": [0.45, 0.45, 0.45, 0.51], "600 K": [0.46, 0.46, 0.47, 0.52], "900 K": [0.48, 0.48, 0.48, 0.53]}, "seebeck_mass_in_electron_masses": {"300 K": [1.1, 1.1, 1.1, 1.2], "600 K": [1.1, 1.1, 1.1, 1.2], "900 K": [1.1, 1.1, 1.2, 1.2]}, "highest_power_factor_over_relaxation_time_1e10_W_per_m_K2_s": {"300 K": 11, "600 K": 31, "900 K": 56}, "doping_at_that_power_factor_per_cm3": {"300 K": 1e+20, "600 K": 3e+20, "900 K": 5e+20}, "seebeck_coefficient_at_that_power_factor_microvolt_per_K": {"300 K": -135, "600 K": -136, "900 K": -136}, "gap_of_these_bands_eV": 2.92}, "ground_state": {"method": "r²SCAN", "program": "our DFT code", "energy_above_hull_meV_per_atom": 0, "magnetic_order_without_4f_moments": "none"}, "notes_on_the_results": {"notes": ["The bands are r²SCAN's, corrected by a fit to HSE06's own levels at 58 k-points. Near the edges the fit misses a point that is left out of it by about 1 meV, on average.", "The bands have a gap of 2.92 eV, against a gap of 2.40 eV in r²SCAN. The 4f electrons of Er are held in the core. That leaves out their moments, which would scatter the carriers, and their levels, which may lie in the gap and trap them.", "Within 0.3 eV of their bottom, the conduction bands have minima at the zone-boundary point k = (0, 0.5, 1) (3 valleys). Here k is in the reciprocal axes of the conventional cell. Valleys with a barrier of under 15 meV between them count as one.", "These bands leave out spin–orbit coupling, which our DFT code can't give with the PAW files that we made to hold 4f in the core. It would change the coefficient wherever it splits or moves a band's edge. In VASP's r²SCAN, the bands have a gap of 2.40 eV with it, and a gap of 2.42 eV without.", "The remaining notes are on the crystal's structure and ground state.", "Only estimates put some other structures of this formula higher, so one may still be lower. They rest partly on a stored DFT result in VASP's r²SCAN, shifted by a fit to the scale of our DFT code's r²SCAN, and partly on a structure that a learned potential relaxed, and DFT didn't."]}, "run_times": {"this_property": ["Our DFT code, r²SCAN single point with band energies, 5 runs (4 atoms, 108 k-points): from 3 s (bands at 10 k-points) to 5 s (bands at 140 k-points) on 4 vCPUs (AMD EPYC), summing to 21 s.", "Gaussian-process model of a hybrid's correction to the bands, 3 runs: 1 s each on 4 vCPUs (AMD EPYC), summing to 3 s.", "Our DFT code, HSE06 single point with band energies, 2 runs (4 atoms, 64 k-points, light settings): 53 s (bands at 20 k-points) and 72 s (bands at 28 k-points) on 16 vCPUs (AMD EPYC).", "BoltzTraP2, band interpolation and Boltzmann transport (4 atoms, 4 bands, 310 irreducible k-points): 6 s on 4 vCPUs (AMD EPYC).", "BoltzTraP2, band interpolation and search for valleys (4 atoms, 4 bands, 310 irreducible k-points): 4 s on 4 vCPUs (AMD EPYC).", "Together these used 36 vCPU-minutes."]}}